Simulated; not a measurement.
{"formula": "RbMgAsO4·6H2O", "space_group": "Pmn2_1", "property": "dielectric response", "method": {"name": "r²SCAN perturbation theory for the field, and r²SCAN+rVV10 finite displacements for the vibrations, at 0 K", "program": "dft", "known_error": "In our tests against measurements, in r²SCAN, electronic permittivities of main-group and closed-shell compounds were typically 4% too high (65 crystals), but no tested crystal was molecular or hydrogen-bonded."}, "notes": ["The indices and the reflectance, at normal incidence, hold well below the gap and above the vibrations, and the polarisability is by Clausius and Mossotti's relation. A single permittivity is a mean over directions, and the single index and the reflectance follow from the mean electronic permittivity. The principal indices are listed lowest first, and the birefringence is their spread.", "Tensors have x along a and y in the plane of a and b, and a Born tensor is that of the atom at its site's listed position, with a row for each direction of the field. An element's sites are numbered in the structure's order.", "The listed frequencies are harmonic, at Γ and transverse, with each degenerate set given once, and a negative one is imaginary. Stability away from Γ wasn't calculated.", "The remaining notes are on the crystal's structure and ground state.", "The gap in r²SCAN+rVV10 is typically 20 to 30% too narrow, by our tests."], "caution": "Some of these results are doubtful; see the notes after them.", "values": {"static_permittivity": null, "electronic_permittivity": 2.33, "ionic_permittivity": null, "refractive_index": 1.53, "principal_refractive_indices": [1.526, 1.527, 1.527], "birefringence": 0.001, "reflectance_below_the_gap": 0.043, "electronic_polarisability_Å3_per_formula_unit": 17.7, "static_permittivity_tensor": null, "electronic_permittivity_tensor": [[2.33, 0, 0], [0, 2.33, 0], [0, 0, 2.33]], "born_charges_e": [{"site": "Rb", "mean": 1.23, "tensor": [[1.2, 0, 0], [0, 1.22, -0.05], [0, -0.08, 1.25]]}, {"site": "Mg", "mean": 2.04, "tensor": [[2.1, 0, 0], [0, 2.08, 0.04], [0, -0.06, 1.95]]}, {"site": "H1", "mean": 0.54, "tensor": [[0.39, 0, 0], [0, 0.63, 0.34], [0, 0.37, 0.59]]}, {"site": "H2", "mean": 0.73, "tensor": [[0.3, 0, 0], [0, 0.24, -0.26], [0, -0.09, 1.64]]}, {"site": "H3", "mean": 0.71, "tensor": [[1.29, 0.49, -0.52], [0.32, 0.42, -0.09], [-0.39, -0.12, 0.43]]}, {"site": "H4", "mean": 0.69, "tensor": [[0.87, 0.4, 0.41], [0.37, 0.54, 0.29], [0.55, 0.44, 0.65]]}, {"site": "H5", "mean": 0.69, "tensor": [[0.9, 0.54, 0.26], [0.71, 0.81, 0.31], [0.2, 0.19, 0.38]]}, {"site": "H6", "mean": 0.69, "tensor": [[0.29, -0.15, -0.25], [-0.09, 0.47, 0.43], [-0.12, 0.42, 1.3]]}, {"site": "H7", "mean": 0.7, "tensor": [[0.34, -0.37, -0.09], [-0.26, 1.41, 0.27], [-0.04, 0.18, 0.36]]}, {"site": "As", "mean": 3.07, "tensor": [[3.17, 0, 0], [0, 3.08, 0.06], [0, -0.02, 2.95]]}, {"site": "O1", "mean": -1.37, "tensor": [[-1.88, 0, 0], [0, -1.18, -0.02], [0, 0.01, -1.04]]}, {"site": "O2", "mean": -1.63, "tensor": [[-1.43, 0, 0], [0, -1.27, -0.26], [0, -0.34, -2.18]]}, {"site": "O3", "mean": -1.73, "tensor": [[-1.42, 0, 0], [0, -2.11, 0.23], [0, 0.23, -1.66]]}, {"site": "O4", "mean": -1.19, "tensor": [[-0.87, 0, 0], [0, -1.05, 0.04], [0, -0.05, -1.65]]}, {"site": "O5", "mean": -1.74, "tensor": [[-2.0, 0.33, 0.08], [0.42, -1.74, -0.25], [0.08, -0.33, -1.47]]}, {"site": "O6", "mean": -1.32, "tensor": [[-1.25, -0.03, 0.23], [-0.23, -1.71, 0.02], [0.16, -0.01, -0.99]]}, {"site": "O7", "mean": -1.27, "tensor": [[-1.21, -0.11, 0.29], [-0.12, -1.03, -0.07], [0.3, 0.02, -1.57]]}], "infrared_active_frequencies_cm-1": [12, 41, 45, 62, 69, 74, 83, 94, 97, 112, 123, 131, 134, 142, 145, 146, 158, 165, 174, 180, 209, 223, 224, 228, 230, 232, 245, 252, 269, 273, 274, 288, 307, 313, 323, 323, 328, 358, 364, 375, 379, 394, 396, 400, 410, 422, 427, 456, 479, 486, 487, 488, 569, 723, 743, 746, 748, 759, 771, 783, 788, 797, 799, 804, 808, 813, 823, 830, 838, 838, 849, 858, 866, 899, 922, 927, 928, 940, 963, 970, 974, 980, 988, 991, 1002, 1666, 1667, 1677, 1698, 1703, 1704, 1719, 1719, 1734, 1740, 2949, 2978, 2996, 3005, 3033, 3049, 3056, 3106, 3110, 3135, 3163, 3164, 3169, 3219, 3221, 3295, 3303, 3544, 3548], "permittivity_that_each_adds": null, "other_optical_frequencies_cm-1": [-31, 30, 66, 104, 131, 159, 173, 209, 240, 257, 313, 355, 373, 419, 483, 573, 717, 771, 787, 807, 831, 848, 892, 914, 933, 976, 1686, 1695, 2949, 2998, 3066, 3149, 3227], "highest_polar_longitudinal_frequency_cm-1": 3559}, "structure": {"cell": {"a": 6.858, "b": 6.162, "c": 11.398}, "sites": [["Rb", "2a", 0, 0.1627, 0.01], ["Mg", "2a", 0, 0.1069, 0.3526], ["H", "2a", 0, 0.6564, 0.3855], ["H", "2a", 0, 0.7729, 0.5117], ["H", "4b", 0.1153, 0.4863, 0.235], ["H", "4b", 0.1776, 0.6998, 0.9221], ["H", "4b", 0.1773, 0.9076, 0.7052], ["H", "4b", 0.204, 0.2805, 0.5396], ["H", "4b", 0.2409, 0.8541, 0.2194], ["As", "2a", 0, 0.5219, 0.7174], ["O", "2a", 0, 0.4213, 0.2757], ["O", "2a", 0, 0.5493, 0.8642], ["O", "2a", 0, 0.7701, 0.6523], ["O", "2a", 0, 0.7968, 0.4249], ["O", "4b", 0.2037, 0.3916, 0.6723], ["O", "4b", 0.2092, 0.0081, 0.2355], ["O", "4b", 0.2233, 0.2087, 0.4626]], "relaxed_in": "r²SCAN+rVV10", "starting_structure": "a calculated one from the Materials Project"}, "ground_state": {"method": "r²SCAN+rVV10", "program": "dft", "energy_above_hull_meV_per_atom": 0, "magnetic_order": "none"}, "notes_on_the_results": {"notes": ["Light that passes straight through the layers has indices of 1.526 and 1.527, which differ by 0.001.", "The static permittivity is too unsure to count as a result. A polar vibration, at 12 cm⁻¹, is too near zero to tell whether the crystal would distort, since for such a vibration a real frequency under 31 cm⁻¹ can't be told from an imaginary one. As calculated, the static permittivity would be 36.3 along a, 5.77 along b and 6.15 along c, with a mean of 16.1.", "The lowest optical vibration's kinetic energy is 70% O and 14% As, and the highest one's 94% H.", "By site, the lowest vibration's kinetic energy is 38% O4 and 14% As.", "A proton lies in a short hydrogen bond, which harmonic vibrations describe poorly."]}, "run_times": {"this_property": ["r²SCAN+rVV10 finite-difference Γ-point phonons with their ground state (50 atoms, 24 k-points): 5.6 min on 16 vCPUs (AMD EPYC).", "r²SCAN DFPT permittivity and Born charges with their ground state (50 atoms, 24 k-points, further k-points of its own for the field's response): 35 s on 16 vCPUs (Intel Xeon).", "Together these used 99 vCPU-minutes."]}}